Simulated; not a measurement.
{"formula": "SiC", "crystal": "3C-SiC", "space_group": "F-43m", "property": "how much a point defect lowers the lattice thermal conductivity", "of": {"defect": "Ag on C's site", "site": "4c (0.25, 0.25, 0.25)", "charge": 3, "unpaired_electrons": 0, "guest's_distance_from_that_site_in_r²SCAN_Å": 0.01, "masses_amu": {"Ag": 107.9, "C": 12.0}, "1e20_per_cm3_as_percent_of_the_atoms": 0.1}, "series": ["Defects on C's site in 3C-SiC, at a charge of +3, as scatterers of heat", "Ag on C's site in 3C-SiC, at each charge, as a scatterer of heat", "Ag on C's site in different crystals, at a charge of +3, as a scatterer of heat"], "method": {"programs": "VASP 6.6.1 for the forces, phono3py 4.13 for three-phonon scattering and the Boltzmann equation, FourPhonon 1.3 for four-phonon scattering, and our own scripts for the sum over the three lowest branches, isotope scattering (by Tamura's formula), relaxations, force constants and T-matrix", "steps": ["The defect's spin and starting structure were taken from a separate search of ours in VASP, among several structures. By that search's energies in r²SCAN, set against HSE06's band edges, this is its stable charge for Fermi levels from 0 to 1.19 eV above the valence-band top, in a gap of 2.23 eV.", "It was relaxed in r²SCAN in supercells of 64 and 216 sites, and from r²SCAN's structure in HSE06 and in PBEsol in 64, each at that method's own lattice constants, in a uniform background charge. Since one k-point can distort a defect in the small supercell, r²SCAN relaxed it there with 4 symmetric ones, and the force that one alone then leaves was taken out of the other two methods' relaxations. Its distances and stretching constants are given for the large supercell in r²SCAN, and for the small one in the other two.", "In each of those, force constants were calculated for the guest and its first neighbours, and for any far-moved or spin-bearing atoms and their neighbours, by moves of ±0.02 Å, with symmetry used for equivalent atoms. HSE06 and PBEsol take the change from the small supercell to the large one from r²SCAN. Further out, to about 8 Å, the change in the force constants comes from the defect's strain and the pure crystal's third-order constants.", "Each phonon's rate of scattering is the T-matrix's, which holds to all orders for one defect in an endless crystal (after Mingo and others, 2010). It's averaged over the defect's orientations, multiplied by the concentration, and added to the phonon's other rates. A rate that is given for a frequency is a weighted mean over the phonons within about 12% of it, each scaled to it as the fourth power (or within about 20% and as the square, for the pure crystal's). So near a sharp resonance it can be far from the rate at that very frequency. Mass and bonds interfere, so their separate parts don't add up to the whole. A resonance here is a frequency at which one scattering channel's phase shift rises through an odd multiple of π/2, where that channel scatters as strongly as it can. It may be sharp or very broad, and is counted only if the shift goes on by at least 0.1π before it falls back. The shifts are found with the crystal's spectrum smoothed over about 0.2% of its highest frequency, so a resonance that needs a sharper feature of that spectrum, such as a flat band's edge, isn't counted. In 200 tests on coarser grids of frequencies and wavevectors, 96% gave the same result within 3%. In the others the lowest resonance moved by up to 60%, or was found on only one grid.", "The pure crystal was relaxed in each method, at 0 K and with no thermal expansion. HSE06's was relaxed in r²SCAN with the hybrid's change in the forces and stress added, as found in a supercell of 64 atoms.", "Its harmonic force constants come from moving each atom by ±0.02 Å, in r²SCAN in a supercell of 216 atoms. HSE06's and PBEsol's are those, plus the method's own difference from r²SCAN in 64 atoms. Each supercell has one k-point, away from Γ, and a cutoff of 420 eV. The dipoles' long-range part has VASP's Born charges in PBEsol, and the electronic permittivity in r²SCAN from our DFT code. It's multiplied by 1.02 in HSE06 and 0.92 in PBEsol, as fitted to their distant force constants.", "Its third- and fourth-order constants were fitted to the forces in small, randomly shaken supercells, in r²SCAN and in PBEsol. HSE06 has no fit of its own. It takes r²SCAN's, with the third order multiplied by 1.02, the ratio of the two methods' cubic forces in one shaken supercell.", "The conductivity is the lattice's alone, with three-phonon, four-phonon and natural isotope scattering, and is a mean over directions unless one is named. Relaxation times were summed over a mesh of 29,791 wavevectors, except in the three lowest branches, which our own script summed over 6,000 distinct ones that crowd towards Γ. There the three- and four-phonon rates are interpolated, with the three-phonon ones near Γ calculated on meshes two and four times as fine. For longer waves than were calculated, both are taken to fall as the square of the frequency. What the full solution of the Boltzmann equation adds to the relaxation times' result was taken from a mesh of 9,261 wavevectors, and the tunnelling between branches was added."], "known_error": "This method missed our pass mark against measurements at 300 K. For 11 impurities that give few free carriers, r²SCAN's added thermal resistivity is typically off by a factor of 1.6, either way, where the mark was 1.5. The worst three are off by 2.5 to 3, and the conductivity itself typically by 22%. Of 21 pairs of their samples that differ clearly, 15 are in the right order. A twelfth impurity gave no result. It's much worse for dopants that give free carriers. For five in Si, 3C-SiC and GaN, the measured added resistivity is typically four times r²SCAN's, and can be far more, probably because the carriers' own scattering is left out. So these values aren't those of a crystal with that many free carriers. The change in the force constants is cut off beyond the nearest atoms, in every method alike. Against r²SCAN's own forces for a frozen sound wave, on ten dopants, that put the bonds' part of the scattering off by about 10% in the middle of the acoustic band, and by a typical factor of 1.5 (2.7 at worst) at the lowest frequencies tested, either way. Against published calculations of 12 defects, r²SCAN's added resistivity is within 40% for nine. For three shallow dopants it's about two to four times smaller than theirs, which we haven't explained."}, "results": {"r²SCAN": {"mean_conductivity_at_300_K_without_free_carriers_W_per_m_K": {"pure": 477, "1e17 per cm³": 473, "1e18 per cm³": 456, "1e19 per cm³": 376, "1e20 per cm³": 171, "1e21 per cm³": 39.8}, "defects_per_cm3_that_lower_it_by": {"a tenth": 3.2e+18, "half": 5e+19}, "with_1e20_defects_per_cm3": {"fall_at_300_K_percent": 64, "added_thermal_resistivity_at_300_K_m_K_per_kW": 3.7, "conductivity_at_300_K_with_part_of_the_scattering_W_per_m_K": {"the change of mass alone": 179, "the change of the bonds alone": 221}, "other_conductivities_W_per_m_K": {"at 200 K": {"pure": 921, "with_defects": 214}, "at 400 K": {"pure": 317, "with_defects": 142}, "at 600 K": {"pure": 190, "with_defects": 107}, "with boundaries that limit free paths to 20 nm, at 300 K": {"pure": 37.9, "with_defects": 29.0}, "with boundaries that limit free paths to 100 nm, at 300 K": {"pure": 115, "with_defects": 64.4}, "with boundaries that limit free paths to 1000 nm, at 300 K": {"pure": 282, "with_defects": 113}}, "below_which_half_of_the_heat_is_carried_by_relaxation_times_at_300_K": {"frequency_THz": {"pure": 5.7}, "free_path_nm": {"pure": 470}}, "mean_scattering_rates_of_phonons_at_300_K_per_ns": {"2 THz": {"by_the_defects": 320, "by_their_mass_alone": 0.97, "by_their_bonds_alone": 0.44, "in_the_pure_crystal": 1.9}, "3 THz": {"by_the_defects": 13, "by_their_mass_alone": 7.6, "by_their_bonds_alone": 6.2, "in_the_pure_crystal": 9.2}, "4 THz": {"by_the_defects": 12, "by_their_mass_alone": 51, "by_their_bonds_alone": 460, "in_the_pure_crystal": 8.1}, "6 THz": {"by_the_defects": 34, "by_their_mass_alone": 350, "by_their_bonds_alone": 31, "in_the_pure_crystal": 25}, "8 THz": {"by_the_defects": 120, "by_their_mass_alone": 88, "by_their_bonds_alone": 110, "in_the_pure_crystal": 28}, "12 THz": {"by_the_defects": 140, "by_their_mass_alone": 71, "by_their_bonds_alone": 120, "in_the_pure_crystal": 100}}}, "lowest_resonance": {"frequency_THz": 2.2}, "the_guest's_neighbours": [{"to": "4 Si", "distance_Å": 2.31, "stretching_constant_eV_per_Å2": 10.3}], "C's_neighbours_in_the_pure_crystal": [{"to": "4 Si", "distance_Å": 1.89, "stretching_constant_eV_per_Å2": 10.0}], "principal_stiffnesses_against_moving_that_atom_alone_eV_per_Å2": {"Ag": [13.3, 13.3, 13.3], "C in the pure crystal": [25.4, 25.4, 25.4]}}, "HSE06": {"mean_conductivity_at_300_K_without_free_carriers_W_per_m_K": {"pure": 517, "1e17 per cm³": 511, "1e18 per cm³": 492, "1e19 per cm³": 401, "1e20 per cm³": 176, "1e21 per cm³": 39.1}, "defects_per_cm3_that_lower_it_by": {"a tenth": 2.9e+18, "half": 4.5e+19}, "with_1e20_defects_per_cm3": {"fall_at_300_K_percent": 66, "added_thermal_resistivity_at_300_K_m_K_per_kW": 3.7, "conductivity_at_300_K_with_part_of_the_scattering_W_per_m_K": {"the change of mass alone": 186, "the change of the bonds alone": 225}, "other_conductivities_W_per_m_K": {"at 200 K": {"pure": 986, "with_defects": 220}, "at 400 K": {"pure": 344, "with_defects": 147}, "at 600 K": {"pure": 207, "with_defects": 110}, "with boundaries that limit free paths to 20 nm, at 300 K": {"pure": 39.1, "with_defects": 29.7}, "with boundaries that limit free paths to 100 nm, at 300 K": {"pure": 121, "with_defects": 66.3}, "with boundaries that limit free paths to 1000 nm, at 300 K": {"pure": 305, "with_defects": 120}}, "below_which_half_of_the_heat_is_carried_by_relaxation_times_at_300_K": {"frequency_THz": {"pure": 5.8}, "free_path_nm": {"pure": 510}}, "mean_scattering_rates_of_phonons_at_300_K_per_ns": {"2 THz": {"by_the_defects": 58, "by_their_mass_alone": 0.98, "by_their_bonds_alone": 0.96, "in_the_pure_crystal": 1.9}, "3 THz": {"by_the_defects": 6.0, "by_their_mass_alone": 7.6, "by_their_bonds_alone": 330, "in_the_pure_crystal": 8.5}, "4 THz": {"by_the_defects": 9.6, "by_their_mass_alone": 51, "by_their_bonds_alone": 23, "in_the_pure_crystal": 7.4}, "6 THz": {"by_the_defects": 35, "by_their_mass_alone": 340, "by_their_bonds_alone": 28, "in_the_pure_crystal": 22}, "8 THz": {"by_the_defects": 120, "by_their_mass_alone": 88, "by_their_bonds_alone": 110, "in_the_pure_crystal": 28}, "12 THz": {"by_the_defects": 150, "by_their_mass_alone": 70, "by_their_bonds_alone": 120, "in_the_pure_crystal": 91}}}, "lowest_resonance": {"frequency_THz": 1.8}, "the_guest's_neighbours": [{"to": "4 Si", "distance_Å": 2.31, "stretching_constant_eV_per_Å2": 10.5}], "C's_neighbours_in_the_pure_crystal": [{"to": "4 Si", "distance_Å": 1.88, "stretching_constant_eV_per_Å2": 10.5}], "principal_stiffnesses_against_moving_that_atom_alone_eV_per_Å2": {"Ag": [12.4, 12.4, 12.4], "C in the pure crystal": [26.1, 26.1, 26.1]}}, "PBEsol": {"mean_conductivity_at_300_K_without_free_carriers_W_per_m_K": {"pure": 463, "1e17 per cm³": 459, "1e18 per cm³": 443, "1e19 per cm³": 366, "1e20 per cm³": 164, "1e21 per cm³": 37.9}, "defects_per_cm3_that_lower_it_by": {"a tenth": 3.4e+18, "half": 4.9e+19}, "with_1e20_defects_per_cm3": {"fall_at_300_K_percent": 65, "added_thermal_resistivity_at_300_K_m_K_per_kW": 3.9, "conductivity_at_300_K_with_part_of_the_scattering_W_per_m_K": {"the change of mass alone": 170, "the change of the bonds alone": 206}, "other_conductivities_W_per_m_K": {"at 200 K": {"pure": 892, "with_defects": 205}, "at 400 K": {"pure": 306, "with_defects": 136}, "at 600 K": {"pure": 182, "with_defects": 102}, "with boundaries that limit free paths to 20 nm, at 300 K": {"pure": 37.5, "with_defects": 28.5}, "with boundaries that limit free paths to 100 nm, at 300 K": {"pure": 113, "with_defects": 62.9}, "with boundaries that limit free paths to 1000 nm, at 300 K": {"pure": 279, "with_defects": 110}}, "below_which_half_of_the_heat_is_carried_by_relaxation_times_at_300_K": {"frequency_THz": {"pure": 5.5}, "free_path_nm": {"pure": 510}}, "mean_scattering_rates_of_phonons_at_300_K_per_ns": {"2 THz": {"by_the_defects": 770, "by_their_mass_alone": 1.2, "by_their_bonds_alone": 0.56, "in_the_pure_crystal": 2.6}, "3 THz": {"by_the_defects": 10, "by_their_mass_alone": 9.5, "by_their_bonds_alone": 12, "in_the_pure_crystal": 8.7}, "4 THz": {"by_the_defects": 12, "by_their_mass_alone": 73, "by_their_bonds_alone": 230, "in_the_pure_crystal": 7.2}, "6 THz": {"by_the_defects": 40, "by_their_mass_alone": 250, "by_their_bonds_alone": 36, "in_the_pure_crystal": 25}, "8 THz": {"by_the_defects": 130, "by_their_mass_alone": 78, "by_their_bonds_alone": 120, "in_the_pure_crystal": 32}, "12 THz": {"by_the_defects": 150, "by_their_mass_alone": 84, "by_their_bonds_alone": 120, "in_the_pure_crystal": 100}}}, "lowest_resonance": {"frequency_THz": 2.0}, "the_guest's_neighbours": [{"to": "4 Si", "distance_Å": 2.31, "stretching_constant_eV_per_Å2": 10.2}], "C's_neighbours_in_the_pure_crystal": [{"to": "4 Si", "distance_Å": 1.89, "stretching_constant_eV_per_Å2": 10.1}], "principal_stiffnesses_against_moving_that_atom_alone_eV_per_Å2": {"Ag": [12.4, 12.4, 12.4], "C in the pure crystal": [24.3, 24.3, 24.3]}}}, "agreement": "At 300 K, 1e20 of these defects per cm³ lower the mean conductivity by 64% in r²SCAN, 66% in HSE06 and 65% in PBEsol. So the methods agree closely on the added resistivity, whose largest value is 1.05 times the smallest. Beside that of the C that it replaces, the guest's mean stiffness is 48% lower in r²SCAN, 53% lower in HSE06 and 49% lower in PBEsol. In every method the changes of mass and of the bonds scatter about equally. The lowest resonance is at 2.2 THz in r²SCAN, 1.8 THz in HSE06 and 2.0 THz in PBEsol.", "structure": {"host": {"cell_in_Å": {"r²SCAN": {"a": 4.354}, "HSE06": {"a": 4.344}, "PBEsol": {"a": 4.358}}, "sites_in_r²SCAN": [["Si", "4a", 0.0, 0.0, 0.0], ["C", "4c", 0.25, 0.25, 0.25]], "starting_structure": "a measured one from the Crystallography Open Database"}, "the_guest's_place_in_r²SCAN_as_fractions_of_the_cell": [0.249, 0.249, 0.251], "nearby_atoms_in_r²SCAN_in_Å_from_the_guest_with_x_along_a_and_y_in_the_plane_of_a_and_b": [["Ag", 0.0, 0.0, 0.0], ["Si", -1.33, -1.33, -1.34], ["Si", 1.34, -1.33, 1.33], ["Si", -1.33, 1.34, 1.33], ["Si", 1.34, 1.34, -1.34], ["C", -2.21, -2.21, 0.01], ["C", -0.01, -2.21, 2.21], ["C", -2.21, -0.01, 2.21], ["C", 2.21, 2.21, 0.01], ["C", -2.21, 0.01, -2.21], ["C", -0.01, 2.21, -2.21], ["C", 2.21, 0.01, 2.21], ["C", 2.21, -2.21, -0.01], ["C", 0.01, -2.21, -2.21], ["C", 2.21, -0.01, -2.21], ["C", -2.21, 2.21, -0.01], ["C", 0.01, 2.21, 2.21]]}, "notes": {"on all the methods": ["These values are for this defect alone, spread at random, with no clusters or precipitates. The higher concentrations may be far more than the crystal can dissolve.", "A charged defect comes with free carriers or with other defects that balance its charge, and their own scattering is left out, as is any heat that carriers conduct. For a shallow dopant, the free carriers can scatter more than the dopant does.", "The charge's pull on the ions is included only within the supercell. In 16 tests in r²SCAN, carrying it on to 11 Å by Coulomb's law typically raised the added resistivity by about 10% (from −4 to +21%), so it's probably a little low here, unless other charges screen that pull. The rates at the lowest frequencies typically rose by half, and at most nearly threefold, while some others fell. In 56 more tests it moved the lowest resonance by over 10% in about a tenth, and at most by a factor of two.", "Spin–orbit coupling is left out.", "In r²SCAN, the added resistivity at 1e20 per cm³ changes by 7.3% without the finest mesh of wavevectors, by relaxation times.", "In the small supercell, one k-point leaves a force of up to 0.21 eV/Å in r²SCAN on the structure that was relaxed with several. So the defect feels its periodic images strongly there, and the other methods' differences from r²SCAN are less sure.", "The pure crystal's own force constants and scattering rates were calculated once beforehand, in 93 core-hours, which the runs below leave out.", "VASP prints its BRMIX warning once in a charged cell's first, rough run, since that starts from neutral atoms' density. That one is harmless."], "on HSE06": ["Left free, it lost some of the symmetry of r²SCAN's structure in the small supercell, but gained under 1 meV by that. The single k-point lacks that symmetry too and is the likely cause, so it was relaxed again with the symmetry held, and that is the structure used."]}, "run_times": ["r²SCAN relaxation in VASP, 2 runs (64 to 216 atoms): 257 to 1,103 s each on 32 vCPUs (AMD EPYC).", "r²SCAN relaxation in VASP (64 atoms): 39 s on 16 vCPUs (AMD EPYC).", "r²SCAN force constants in VASP (64 atoms): 368 s on 16 vCPUs (AMD EPYC).", "the change in the force constants, and the supercell's stability, 4 runs: 1 to 2 s each on 4 vCPUs (AMD EPYC).", "r²SCAN force constants in VASP, 3 runs (216 atoms): 821 to 1,281 s each on 32 vCPUs (AMD EPYC, Intel Xeon).", "the T-matrix, and the Boltzmann equation in phono3py, 3 runs: 255 to 302 s each on 16 vCPUs (AMD EPYC, Intel Xeon).", "the scattering's phase shifts, for any resonances, 3 runs: 72 to 80 s each on 16 vCPUs (AMD EPYC, Intel Xeon).", "HSE06 relaxation in VASP, 2 runs (64 atoms): 240 to 354 s each on 16 vCPUs (AMD EPYC).", "HSE06 force constants in VASP (64 atoms): 1,073 s on 16 vCPUs (AMD EPYC).", "PBEsol relaxation in VASP (64 atoms): 53 s on 16 vCPUs (Intel Xeon).", "PBEsol force constants in VASP (64 atoms): 177 s on 16 vCPUs (Intel Xeon)."]}